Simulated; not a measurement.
{"formula": "KTl2TaCl8", "space_group": "P-1", "property": "orbital make-up of the electronic states", "method": {"name": "r²SCAN+rVV10, with Löwdin's projections of the states", "program": "our DFT code", "known_error": "In our tests on 61 crystals, our DFT code and VASP agreed within 0.05 eV on a centre and 1 point on a share nine times in ten, but another choice of orbitals often changes a share by 10 to 60% of itself, and typically moves a centre by 0.1 eV, or by 0.3 for an early metal's d and 0.7 for a metal's p."}, "notes": ["Our DFT code projects the states on free atoms' orbitals, made orthogonal by Löwdin's method, and our own script averages over energy, so counts and shares are approximate.", "A shell's centre is the mean energy of the middle 80% of its filled states, over all its element's atoms, and its marks are the means around their 10% and 90% points. Its count includes its share of the bonds, so a formally empty shell has one too.", "Energies are from the valence-band top, and states are counted down to −17 eV. A shell may have gaps between its marks, so its centre is a mean and needn't be a level. Weight in a distant band can pull a mark far out, and the centre too.", "The shares of the highest filled and the lowest empty state are means over any states that are degenerate with them. Those within 0.3 eV can differ, since a flatter band nearby can outweigh that state.", "The rest of the states lies in shells that aren't named, such as most elements' outer s, or in no orbital, as between the atoms. Most metals' empty p shells aren't projected on, so their neighbours' counts and shares take in part of that weight.", "These states are calculated without spin–orbit coupling, which would split Ta 5d and Tl 6p.", "The remaining notes are on the crystal's structure and ground state.", "The gap of a halide in r²SCAN+rVV10 is typically 25 to 35% too narrow, by our tests."], "caution": "The crystal's structure or ground state is in some doubt; see the notes after the results.", "values": {"filled_shells": {"K 3p": {"electrons_per_atom": 6.0, "centre_eV": -12.23, "lower_mark_eV": -12.3, "upper_mark_eV": -12.1}, "Tl 6s": {"electrons_per_atom": 1.9, "centre_eV": -3.12, "lower_mark_eV": -4.9, "upper_mark_eV": -0.3}, "Tl 6p": {"electrons_per_atom": 0.8, "centre_eV": null, "lower_mark_eV": null, "upper_mark_eV": -0.4}, "Ta 5d": {"electrons_per_atom": 3.2, "centre_eV": null, "lower_mark_eV": null, "upper_mark_eV": -3.4}, "Cl 3p": {"electrons_per_atom": 5.4, "centre_eV": -2.61, "lower_mark_eV": -4.7, "upper_mark_eV": -0.8}}, "shares_within_0.3_eV_of_the_valence_band_top_percent": {"Cl 3p": 63, "Tl 6s": 26, "Tl 6p": 8, "Ta 5d": 1, "the rest": 1}, "shares_within_0.3_eV_of_the_conduction_band_bottom_percent": {"Ta 5d": 69, "Cl 3p": 25, "Tl 6p": 3, "the rest": 3}, "shares_of_the_highest_filled_state_percent": {"Cl 3p": 62, "Tl 6s": 31, "Tl 6p": 6, "the rest": 1}, "shares_of_the_lowest_empty_state_percent": {"Ta 5d": 70, "Cl 3p": 21, "Tl 6p": 4, "the rest": 4}}, "structure": {"cell": {"a": 6.497, "b": 6.708, "c": 8.595, "alpha": 76.3, "beta": 79.28, "gamma": 87.69}, "sites": [["K", "1a", 0, 0, 0], ["Tl", "2i", 0.5103, 0.5571, 0.7351], ["Ta", "1b", 0, 0, 0.5], ["Cl", "2i", 0.0077, 0.2717, 0.264], ["Cl", "2i", 0.1321, 0.2302, 0.6287], ["Cl", "2i", 0.3397, 0.9117, 0.3957], ["Cl", "2i", 0.3951, 0.7537, -0.0028]], "relaxed_in": "r²SCAN+rVV10", "starting_structure": "a calculated one from the Alexandria database"}, "ground_state": {"method": "r²SCAN+rVV10", "program": "our DFT code", "energy_above_hull_meV_per_atom": 58, "magnetic_order": "none"}, "notes_on_the_results": {"notes": ["Part of Tl 6p lies far down, among the s bands, which pull its lower mark down to −14.7 eV, and can pull its centre too, which comes out at −4.61 eV, so neither is given as a value.", "Part of Ta 5d lies far down, among the s bands, which pull its lower mark down to −13.3 eV, and can pull its centre too, which comes out at −5.11 eV, so neither is given as a value.", "The highest energy at which K 3p holds most of the states is −12.03 eV, and the next band begins 2.25 eV above that.", "The remaining notes are on the crystal's structure and ground state.", "The crystal's relaxation moved far from the starting structure."]}, "run_times": {"this_property": ["Our DFT code, r²SCAN+rVV10 single point with density of states (12 atoms, 48 k-points, 567-point k-mesh for the density of states): 24 s on 16 vCPUs (AMD EPYC)."]}}